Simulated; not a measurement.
{"formula": "Ca6HfO8", "space_group": "Fm-3m", "property": "point defect", "of": {"defect": "Li on Ca's site"}, "method": {"name": "HSE06 supercell at one k-point, with the atoms held where r²SCAN left them after a search in PBEsol, and corrected for its size", "program": "VASP 6.6.1, with our DFT code for the band gap and the permittivities, and pydefect 0.10.1 for the correction", "known_error": "Only two deep acceptors' levels were checked, which were 0.06 and 0.13 eV deeper than measured; it binds localised holes less deeply than our study in r²SCAN, by up to 2 eV in the widest gaps."}, "notes": ["This Li has no valence electron left to give once the defect's charge is −1, so at +1 the further holes are on the host's atoms. Only the nearest neighbours are listed, so longer bonds may be left out.", "The remaining notes are on the crystal's structure and ground state.", "The gap in r²SCAN is typically 20 to 30% too narrow, by our tests."], "caution": "Some of these results are doubtful; see the notes after them.", "values": {"host_band_gap_eV": 5.85, "stable_charges": [1, 0, -1], "further_charges_may_be_stable": true, "transition_levels": [{"charges": "+1/0", "above_valence_band_eV": 0.52, "below_conduction_band_eV": 5.32}, {"charges": "0/-1", "above_valence_band_eV": 0.71, "below_conduction_band_eV": 5.13}]}, "structure": {"cell": {"a": 9.529}, "sites": [["Ca", "24d", 0, 0.25, 0.25], ["Hf", "4a", 0, 0, 0], ["O", "8c", 0.25, 0.25, 0.25], ["O", "24e", 0.2202, 0, 0]], "relaxed_in": "r²SCAN", "starting_structure": "a calculated one from the Materials Project"}, "ground_state": {"method": "r²SCAN", "program": "our DFT code", "energy_above_hull_meV_per_atom": 12, "magnetic_order": "none"}, "notes_on_the_results": {"notes": ["Charges from +3 to −1 were calculated, in a supercell of 60 atoms whose images lie 9.5 Å apart. There, at one mean-value k-point, away from Γ, VASP relaxed 17 defect structures with PBEsol, and then, with r²SCAN, the best at each charge that the defect held. A relaxation stops, often at its first step in the second functional, once it is predicted to gain under 4 meV more in the first or 8 meV in the second, and that gain is counted. One that runs out of steps may have up to 50 meV left. The size correction (after Kumagai and Oba) uses a static permittivity of 12.4.", "VASP then ran HSE06 on three of the defect's structures and on the perfect cell, with the atoms held. Those are the states that were stable in r²SCAN or might become so, and the hybrid hasn't tested any other charge. The valence-band top is the perfect cell's highest level, moved by r²SCAN's step from its k-point to the true top, and the gap of 5.8 eV is HSE06's by our DFT code. These values leave out spin–orbit coupling, which narrows the ground state's gap by 0.04 eV.", "As the Fermi level rises through the gap, the defect's charge goes from +1 to 0, then −1. (+1/0) lies 0.52 eV above the valence-band top and 5.32 eV below the conduction-band bottom. (0/−1) lies 0.71 eV above the valence-band top and 5.13 eV below the conduction-band bottom.", "Counting from the valence-band top, the study from r²SCAN's energies, in the same gap, has (0/−1) at 1.15 eV. That study's energy at a charge of 0 isn't plain r²SCAN's, whose self-interaction tends to spread a carrier. The trapped hole's energy is taken from its orbital, as calculated in the same structure without that carrier.", "At a charge of −1, it has 4 O at 2.19 to 2.57 Å, where Ca had 6 O at 2.39 Å (of which 2 O are now 2.71 Å away), and lies 0.3 Å off the site. At a charge of 0, with one unpaired electron and 62% of the atoms' spin on one O, it has 3 O at 2.02 to 2.32 Å, where Ca had 6 O at 2.39 Å (of which 3 O are now 2.59 to 3.01 Å away), and lies 0.5 Å off the site. At a charge of +1, it has 4 O at 1.89 to 2.13 Å, where Ca had 6 O at 2.39 Å (of which 2 O are now 2.95 Å away), and lies 0.6 Å off the site, and one O atom has moved 2.2 Å off its site, and two O have formed a bond of 1.49 Å.", "With self-interaction taken out, the study in r²SCAN traps a hole 1.15 eV from the valence-band top, at a charge of 0. Methods can differ by half an eV or more on such a carrier, even on one structure.", "No starting structure put a second hole into the first one's distortion, so a state with two may lie lower than any here, which would deepen its level or add one.", "The charge 0 is stable by only 0.09 eV, which is within this method's error, so it may not be stable at all. In the study in r²SCAN, the last hole at a charge of +1 is bound hardly more deeply, if at all, than one that traps itself in the perfect crystal, which gains 0.51 eV with its self-interaction avoided. So it may belong or pass to the host, and that charge may not be stable. HSE06 often makes so wide a gap too narrow, by a few tenths of an eV or, in the widest, by over 2 eV, so levels may lie further from one edge or both than is given, and one just inside the true gap may be missed."]}, "run_times": {"this_property": ["Our DFT code, r²SCAN single point (15 atoms, 4×4×4 k-mesh): 7 s on 4 vCPUs (AMD EPYC).", "Our DFT code, HSE06 single point (15 atoms, 3×3×3 k-mesh): 24 s on 16 vCPUs (AMD EPYC).", "Our DFT code, r²SCAN single point with band energies (15 atoms, 5×5×5 k-mesh, bands at 4 k-points): 7 s on 4 vCPUs (AMD EPYC).", "Our DFT code, r²SCAN DFPT Γ-point phonons, permittivity and Born charges with their ground state (15 atoms, 4×4×4 k-mesh, further k-points of its own for the field's response): 23 s on 16 vCPUs (AMD EPYC).", "pydefect, finite-size charge corrections, 31 runs: 2 to 5 s each on 4 vCPUs (AMD EPYC), summing to 90 s.", "Its runs, timed or not, include those on the perfect crystal, and the semilocal search for the defect's structures."]}}